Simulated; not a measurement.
{"formula": "Mg4Te3Se", "space_group": "P-4m2", "property": "orbital make-up of the electronic states", "method": {"name": "r²SCAN+rVV10, with Löwdin's projections of the states", "program": "our DFT code", "known_error": "In our tests on 61 crystals, our DFT code and VASP agreed within 0.05 eV on a centre and 1 point on a share nine times in ten, but another choice of orbitals often changes a share by 10 to 60% of itself, and typically moves a centre by 0.1 eV, or by 0.3 for an early metal's d and 0.7 for a metal's p."}, "notes": ["Our DFT code projects the states on free atoms' orbitals, made orthogonal by Löwdin's method, and our own script averages over energy, so counts and shares are approximate.", "A shell's centre is the mean energy of the middle 80% of its filled states, over all its element's atoms, and its marks are the means around their 10% and 90% points. Its count includes its share of the bonds, so a formally empty shell has one too.", "Energies are from the valence-band top, and states are counted down to −17 eV. A shell may have gaps between its marks, so its centre is a mean and needn't be a level. Weight in a distant band can pull a mark far out, and the centre too.", "The shares of the highest filled and the lowest empty state are means over any states that are degenerate with them. Those within 0.3 eV can differ, since a flatter band nearby can outweigh that state.", "These states are calculated without spin–orbit coupling, which would split Se 4p and Te 5p.", "The remaining notes are on the crystal's structure and ground state.", "The gap in r²SCAN+rVV10 is typically 20 to 30% too narrow, by our tests.", "With spin–orbit coupling a gap in r²SCAN+rVV10 is usually too narrow, so it needn't be nearer the real one than the gap without."], "caution": "Some of these results are doubtful; see the notes after them.", "values": {"filled_shells": {"Te 5s": {"electrons_per_atom": 1.9, "centre_eV": -9.85, "lower_mark_eV": -10.1, "upper_mark_eV": -9.3}, "Te 5p": {"electrons_per_atom": 5.3, "centre_eV": -1.35, "lower_mark_eV": -2.9, "upper_mark_eV": -0.4}, "Se 4p": {"electrons_per_atom": 5.4, "centre_eV": -1.94, "lower_mark_eV": -3.2, "upper_mark_eV": -0.7}}, "shares_within_0.3_eV_of_the_valence_band_top_percent": {"Te 5p": 89, "Se 4p": 8, "the rest": 3}, "shares_within_0.3_eV_of_the_conduction_band_bottom_percent": {"Te 5s": 10, "Te 5p": 4, "Se 4p": 1, "the rest": 85}, "shares_of_the_highest_filled_state_percent": {"Te 5p": 92, "Se 4p": 6, "the rest": 2}, "shares_of_the_lowest_empty_state_percent": {"Te 5s": 14, "Te 5p": 1, "the rest": 85}}, "structure": {"cell": {"a": 4.476, "c": 12.533}, "sites": [["Mg", "2g", 0, 0.5, 0.1314], ["Mg", "2g", 0, 0.5, 0.6074], ["Te", "1a", 0, 0, 0], ["Te", "2f", 0.5, 0.5, 0.2623], ["Se", "1d", 0, 0, 0.5]], "relaxed_in": "r²SCAN+rVV10", "starting_structure": "a calculated one from the Materials Project"}, "ground_state": {"method": "r²SCAN+rVV10", "program": "our DFT code", "energy_above_hull_meV_per_atom": 19, "magnetic_order": "none"}, "notes_on_the_results": {"notes": ["The rest of the states lies in shells that aren't named, such as most elements' outer s, or in no orbital, as between the atoms. At the conduction-band bottom it is so large that the named shells are a poor description. Most metals' empty p shells aren't projected on, so their neighbours' counts and shares take in part of that weight."]}, "run_times": {"this_property": ["Our DFT code, r²SCAN+rVV10 single point with density of states (8 atoms, 108 k-points, 845-point k-mesh for the density of states): 17 s on 16 vCPUs (AMD EPYC)."]}}